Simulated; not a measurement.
{"formula": "FeRh4Ir", "space_group": "Pmmm", "property": "magnetocrystalline anisotropy and orbital moments", "method": {"name": "r²SCAN with spin–orbit coupling, in the projected form, by second variation, summed by tetrahedra", "program": "dft", "known_error": "On 20 ferromagnetic metals in our tests, given their measured structures and orders, it had the measured easy direction for 16 and the anisotropy constant within a factor of two for 10, but another order can reverse its sign. r²SCAN has no unique form for spins that can tilt. On 60 random magnets with small cells, in the DFT code but with smearing, older PAW data and coarser k-meshes, the spin–orbit part in its multicollinear form, which we trust less, differed from the projected form's by a median of 21%, and had the other sign for 6. In the projected form, second variation came within 10% of self-consistent runs for 56 of the 58 of those that had both."}, "notes": ["With so heavy an element, second variation can be a third off a self-consistent result.", "The anisotropy is for 0 K, and includes the dipolar energy. We haven't tested the orbital moments against measurements.", "An element's sites are numbered as they come in the structure.", "The remaining notes are on the crystal's structure and ground state.", "r²SCAN puts the magnetic metals Cr, Fe and Co too low in energy beside many of their compounds, so one that has been made can seem unstable, most of all where that element is among its competing phases.", "r²SCAN can give a metal moments that are too large, or that the real one lacks, and can choose the wrong order."], "values": {"anisotropy_constant_MJ_per_m3": 0.63, "anisotropy_energy_meV_per_magnetic_atom": 0.32, "easy_axis": "c", "hard_axis": "a", "direction_is_clear_of_the_k_point_error": true, "orbital_moments_μB": {"spins along c": {"Fe": 0.077, "Rh1": 0.01, "Rh2": 0.013}, "spins along b": {"Fe": 0.059, "Rh1": 0.0, "Rh2": 0.022}}}, "structure": {"cell": {"a": 2.691, "b": 3.764, "c": 8.08}, "sites": [["Fe", "1a", 0, 0, 0], ["Rh", "2q", 0, 0, 0.3314], ["Rh", "2t", 0.5, 0.5, 0.1627], ["Ir", "1h", 0.5, 0.5, 0.5]], "relaxed_in": "r²SCAN", "starting_structure": "a calculated one from the Alexandria database"}, "ground_state": {"method": "r²SCAN", "program": "dft", "energy_above_hull_meV_per_atom": 60, "magnetic_order": "antiferromagnetic"}, "notes_on_the_results": {"notes": ["In the calculated order, spins are parallel out to 7.99 Å, and opposed in half of the Fe–Fe pairs at 8.08 Å and in all at 8.52 Å. The real crystal's pattern can be another.", "Spin–orbit coupling is added to the collinear state by second variation. In r²SCAN the spin moments within atomic spheres are Fe ±3.28, Rh1 ±0.07, Rh2 ±0.32 μB. The magnetic atoms are taken to be those of Fe.", "The easiest direction is c. Spins along b cost 0.321 meV per magnetic atom more, and along a, the hardest, 0.624. The barrier between the first two is K = 0.63 MJ/m³, to within about 0.07 from the k-points and how they are summed.", "In meV per magnetic atom, the energy along b less that along c is made of +0.44 from spin–orbit coupling in second variation with smearing, +0.01 from removing the smearing and −0.13 from the dipolar fields between the atoms (without a sample's shape). Half the change in each element's spin–orbit energy is Fe +0.10, Rh −0.05, Ir +0.40. That splits what two elements cause together equally between them, and would add up to the first part if second order were exact.", "Orbital moments are means over a site's atoms, projected on orthogonalised (Löwdin) atomic orbitals, in second variation, and positive where parallel to the atom's spin.", "The dipolar part is summed over the spin density of the run without spin–orbit coupling. It leaves out each atom's field on itself, taking an atom to be all the points that lie nearest to it.", "In its projected form, r²SCAN sees the spin density only along the direction that is being tested, so a tilt of the spins away from that direction has no exchange field.", "The finest k-mesh has 7,560 points. The directions' energies are summed on it by tetrahedra, which have no smearing but converge more slowly with the k-mesh. The density, the spin and orbital moments and the elements' shares have a Gaussian smearing of 0.1 eV. The PAW data and the cutoff, of 627 eV, are the defaults of the DFT code."]}, "run_times": {"this_property": ["r²SCAN single point (12 atoms, 280 k-points, spin-polarised): 42 s on 8 vCPUs (Intel Xeon).", "NumPy and SciPy, dipolar sum over the spin density: 7 s on 8 vCPUs (Intel Xeon).", "r²SCAN single point with force-theorem magnetic anisotropy, continued from the converged state, 2 runs (12 atoms, 280 k-points, spin-polarised): 4.8 min (2,240-point k-mesh for the non-self-consistent bands) and 11 min (7,560-point k-mesh for the non-self-consistent bands) on 8 vCPUs (Intel Xeon).", "Together these used 2.2 vCPU-hours."]}}